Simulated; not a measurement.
{"formula": "CoZrF6", "space_group": "R-3", "property": "refractive index and optical absorption", "method": {"name": "r²SCAN+U by independent particles, moved to HSE06's gap, without excitons, local fields, phonons or spin–orbit coupling", "program": "dft", "known_error": "We have no test on magnets, and in our tests on 54 other crystals with direct gaps over 1.2 eV, it missed the refractive index measured below the gap by 3% on average."}, "notes": ["In a magnet one shift for all transitions is crude, and those within an ion's own shell, which colour many such crystals, are missing.", "The onsets share the error of HSE06's gap. In our tests on 44 magnetic insulators of 3d metals, HSE06 missed the measured gap, mostly an edge of absorption, by 0.7 eV on average, and was usually too wide.", "The remaining notes are on the crystal's structure and ground state.", "In our tests on five chlorides and bromides, the gap in r²SCAN with a U was up to 1.5 eV too narrow. We have tested no fluoride, whose gap may be several eV too narrow.", "r²SCAN+U can choose the wrong magnetic order, or give one to a crystal that really has none."], "caution": "Some of these results are doubtful; see the notes after them.", "values": {"refractive_index_at_long_wavelengths": 1.49, "electronic_permittivity": 2.21, "refractive_index_at_589_nm": 1.5, "birefringence_at_long_wavelengths": 0.001, "birefringence_at_589_nm": 0.001, "abbe_number": 62, "onset_of_direct_absorption_at_1_per_μm_eV": 6.0, "onset_above_band_gap_eV": 0.89, "onset_of_direct_absorption_at_10_per_μm_eV": 6.22, "direct_absorption_at_589_nm_per_μm": 0, "efficiency_of_an_ideal_solar_cell_0.5_μm_thick_by_direct_absorption_percent": 0.0}, "structure": {"cell": {"a": 5.481, "c": 13.911}, "sites": [["Co", "3a", 0, 0, 0], ["Zr", "3b", 0, 0, 0.5], ["F", "18f", -0.0028, 0.4074, 0.7498]], "relaxed_in": "r²SCAN+U (U = 2.3 eV on Co)", "starting_structure": "a measured one from the Crystallography Open Database"}, "ground_state": {"method": "r²SCAN+U", "program": "dft", "energy_above_hull_meV_per_atom": 21, "magnetic_order": "antiferromagnetic"}, "notes_on_the_results": {"notes": ["Every transition is moved up by 1.11 eV, which makes the least direct gap 5.18 eV, as in HSE06. The band gap in HSE06 is 5.11 eV, and without phonons nothing is absorbed between the two.", "The transition across r²SCAN+U's least direct gap is forbidden or nearly so: its Kane energy 2|p|²/m is under 0.01 eV. No transition at that point up to 3.0 eV higher has a mean Kane energy of 1 eV.", "Direct absorption that is under 1 per μm, but can still matter in a thick piece, begins at the least direct gap of 5.18 eV.", "Some polarisation reaches 1 per μm at 5.21 eV, but from 5.25 to 5.98 eV none does, and only at 6.05 eV do they all. By axis, it is first reached at 5.21 eV across c and 6.05 eV along c.", "Up to 12 eV, the mean ε₂, smoothed, has 6 peaks, of which the lowest in energy and the most prominent are 0.58 at 6.3 eV, 0.67 at 7.3 eV, 3.9 at 9.4 eV and 1.9 at 11.1 eV.", "A weaker band lies below the main absorption, and the onset at 1 per μm may be either's."]}, "run_times": {"this_property": ["HSE06 single point with band energies (16 atoms, 25 k-points, bands at 1 k-point, spin-polarised): 4.1 min on 16 vCPUs (AMD EPYC).", "r²SCAN+U single point with independent-particle optics, 2 runs (16 atoms, 196 k-points, spin-polarised): 11 s (1 k-point for the optics, 49 empty bands) and 11 min (71 empty bands) on 16 vCPUs (AMD EPYC).", "Together these used 4.2 vCPU-hours."]}}